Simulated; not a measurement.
{"formula": "Sc4RuRh3", "space_group": "I4/mmm", "property": "electric field gradients and quadrupole couplings", "method": {"name": "r²SCAN", "program": "dft", "known_error": "In our tests on 74 crystals, 83 quadrupole couplings of various elements lay typically 10% from the measured ones, and within 25% four times in five, though small ones can be far off."}, "notes": ["The gradients are for atoms at rest. Vzz is the tensor's principal value of largest size. A coupling is the size of eQVzz/h, for the isotope's tabulated quadrupole moment Q (Stone, IAEA, INDC(NDS)-0833, 2021). A site's number counts its element's sites in the structure's order."], "caution": "Some of these results are doubtful; see the notes after them.", "values": {"sites": {"Sc": {"Vzz_1e21_V_per_m2": 0.14, "asymmetry": 0.72, "Vzz_axis": "at right angles to c", "isotope": "45Sc", "quadrupole_coupling_size_MHz": 0.763, "highest_NQR_line_MHz": 0.154}, "Ru": {"Vzz_1e21_V_per_m2": 0.42, "asymmetry": 0.0, "isotope": "101Ru", "quadrupole_coupling_size_MHz": 4.62, "highest_NQR_line_MHz": 1.39}, "Rh1": {"Vzz_1e21_V_per_m2": 2.61, "asymmetry": 0.0}, "Rh2": {"Vzz_1e21_V_per_m2": -1.21, "asymmetry": 0.0}}}, "structure": {"cell": {"a": 4.531, "c": 12.81}, "sites": [["Sc", "8g", 0, 0.5, 0.1236], ["Ru", "2a", 0, 0, 0], ["Rh", "2b", 0, 0, 0.5], ["Rh", "4e", 0, 0, 0.25]], "relaxed_in": "r²SCAN", "starting_structure": "a guess, made by putting other elements into another crystal's structure, and relaxing or resizing it with learned potentials"}, "ground_state": {"method": "r²SCAN", "program": "dft", "energy_above_hull_meV_per_atom": 0, "magnetic_order": "none"}, "notes_on_the_results": {"notes": ["At Sc, a coarser mesh of k-points changes the gradient by 23%.", "At Ru, Rh1 and Rh2, a coarser mesh of k-points may change the gradient by up to a quarter, or by 0.04 × 10²¹ V/m² where it is small.", "The remaining notes are on the crystal's structure and ground state.", "Learned potentials relaxed some other structures of this formula and put them higher, and DFT didn't calculate them, so one may still be lower."]}, "run_times": {"this_property": ["r²SCAN single point with electric field gradients (8 atoms, 3,087 k-points): 12 s on 16 vCPUs (AMD EPYC).", "r²SCAN single point with electric field gradients (8 atoms, 1,600 k-points): 23 s on 4 vCPUs (AMD EPYC).", "Together these used 4.7 vCPU-minutes."]}}